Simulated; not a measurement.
{"formula": "Ni2SiP", "space_group": "Pbca", "property": "orbital make-up of the electronic states", "method": {"name": "r²SCAN, with Löwdin's projections of the states", "program": "our DFT code", "known_error": "In our tests on 61 crystals, our DFT code and VASP agreed within 0.05 eV on a centre and 1 point on a share nine times in ten, but another choice of orbitals often changes a share by 10 to 60% of itself, and typically moves a centre by 0.1 eV, or by 0.3 for an early metal's d and 0.7 for a metal's p."}, "notes": ["Our DFT code projects the states on free atoms' orbitals, made orthogonal by Löwdin's method, and our own script averages over energy, so counts and shares are approximate.", "A shell's centre is the mean energy of the middle 80% of its filled states, over all its element's atoms, and its marks are the means around their 10% and 90% points. Its count includes its share of the bonds, so a formally empty shell has one too.", "Energies are from the Fermi level, and states are counted down to −12 eV, or −17 for Si 3p and P 3p. A shell may have gaps between its marks, so its centre is a mean and needn't be a level. Weight in a distant band can pull a mark far out, and the centre too.", "Densities of states are of both spins, and are converged to about 5%, except beside narrow peaks and in dips. Those at the Fermi level are averaged over about 0.1 eV, so beside a steep edge they take in its tail.", "The rest of the states lies in shells that aren't named, such as most elements' outer s, or in no orbital, as between the atoms. Most metals' empty p shells aren't projected on, so their neighbours' counts and shares take in part of that weight."], "values": {"filled_shells": {"Ni 3d": {"electrons_per_atom": 8.8, "centre_eV": -2.82, "lower_mark_eV": -4.8, "upper_mark_eV": -1.3}, "Si 3p": {"electrons_per_atom": 2.9, "centre_eV": -4.68, "lower_mark_eV": null, "upper_mark_eV": -1.4}, "P 3p": {"electrons_per_atom": 3.6, "centre_eV": -4.63, "lower_mark_eV": -7.8, "upper_mark_eV": -1.2}}, "states_at_the_fermi_level_per_eV_per_atom": 0.35, "mean_states_per_eV_per_atom_in_ranges_from_the_fermi_level": {"−1.5 to 0 eV": 0.54, "−0.3 to 0 eV": 0.33, "0 to 0.3 eV": 0.31, "0 to 1.5 eV": 0.32}, "shares_at_the_fermi_level_percent": {"Ni 3d": 53, "P 3p": 20, "Si 3p": 17, "the rest": 10}, "states_at_the_fermi_level_per_eV_per_atom_of_its_element": {"Ni 3d": 0.38, "Si 3p": 0.24, "P 3p": 0.28}}, "structure": {"cell": {"a": 4.944, "b": 13.552, "c": 5.867}, "sites": [["Ni", "8c", 0.0128, 0.0651, 0.2003], ["Ni", "8c", 0.0139, 0.6773, 0.6964], ["Si", "8c", 0.1827, 0.0603, 0.577], ["P", "8c", 0.1818, 0.6805, 0.0589]], "relaxed_in": "r²SCAN", "starting_structure": "a calculated one from the Materials Project"}, "ground_state": {"method": "r²SCAN", "program": "our DFT code", "energy_above_hull_meV_per_atom": 23, "magnetic_order": "none"}, "notes_on_the_results": {"notes": ["Part of Si 3p lies far down, among the s bands, which pull its lower mark down to −9.5 eV, so that isn't given as a value.", "Within 1.5 eV of the Fermi level the density of states, per eV and atom and averaged over about 0.1 eV, is highest (0.85) at −1.35 eV. Within 1.5 eV of the Fermi level it is lowest (0.24) at +0.35 eV."]}, "run_times": {"this_property": ["Our DFT code, r²SCAN single point with density of states (32 atoms, 126 k-points, 715-point k-mesh for the density of states): 92 s on 16 vCPUs (AMD EPYC)."]}}